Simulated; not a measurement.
{"formula": "Pd8In2Al", "space_group": "Immm", "property": "electric field gradients and quadrupole couplings", "method": {"name": "r²SCAN", "program": "our DFT code", "known_error": "In our tests on 74 crystals, 83 quadrupole couplings of various elements lay typically 10% from the measured ones, and within 25% four times in five, though small ones can be far off."}, "notes": ["The gradients are for atoms at rest. Vzz is the tensor's principal value of largest size. A coupling is the size of eQVzz/h, for the isotope's tabulated quadrupole moment Q (Stone, IAEA, INDC(NDS)-0833, 2021). A site's number counts its element's sites in the structure's order.", "Spin–orbit coupling is left out, which can move the gradients at and beside In. In our tests it moved some heavy elements' by next to nothing, and Bi's in Bi₂Se₃ by over half."], "caution": "Some of these results are doubtful; see the notes after them.", "structure": {"cell": {"a": 4.496, "b": 5.942, "c": 13.269}, "sites": [["Pd", "4g", 0, 0.2546, 0], ["Pd", "4i", 0, 0, 0.1741], ["Pd", "8l", 0, 0.2398, 0.359], ["In", "4j", 0.5, 0, 0.3163], ["Al", "2b", 0, 0.5, 0.5]], "relaxed_in": "r²SCAN", "starting_structure": "a calculated one from the Alexandria database"}, "values": {"sites": {"Pd1": {"Vzz_1e21_V_per_m2": -1.16, "asymmetry": 0.07, "isotope": "105Pd", "quadrupole_coupling_size_MHz": 18.5, "highest_NQR_line_MHz": 5.55}, "Pd2": {"Vzz_1e21_V_per_m2": -1.83, "asymmetry": 0.22, "isotope": "105Pd", "quadrupole_coupling_size_MHz": 29.2, "highest_NQR_line_MHz": 8.68}, "Pd3": {"Vzz_1e21_V_per_m2": 3.47, "asymmetry": 0.06, "isotope": "105Pd", "quadrupole_coupling_size_MHz": 55.4, "highest_NQR_line_MHz": 16.6}, "In": {"Vzz_1e21_V_per_m2": -3.79, "asymmetry": 0.23, "isotope": "115In", "quadrupole_coupling_size_MHz": 70.7, "highest_NQR_line_MHz": 11.7}, "Al": {"Vzz_1e21_V_per_m2": 1.96, "asymmetry": 0.32, "Vzz_axis": "along a", "isotope": "27Al", "quadrupole_coupling_size_MHz": 6.94, "highest_NQR_line_MHz": 2.04}}}, "ground_state": {"method": "r²SCAN", "program": "our DFT code", "energy_above_hull_meV_per_atom": 79, "magnetic_order": "none"}, "notes_on_the_results": {"notes": ["By Löwdin's projections, Al's p orbital along the axis of Vzz holds 0.66 electrons, and the two across it 0.70 each on average. These counts move charge from anions to cations, so they compare only between sites with like neighbours, and to about 0.03 electron. In our tests an imbalance of under 0.2 electron followed the gradient poorly.", "The gradient at Pd1, Pd2 and Pd3 is what is left of large parts that cancel. In our repeats of gradients over 0.3 × 10²¹ V/m² that passed our other checks, our DFT code's and VASP's sizes differed by over a quarter at 3 of 36 sites of Pd and 12 of 55 of Pt.", "At Pd1, Pd2, Pd3 and In, a coarser mesh of k-points may change the gradient by up to a quarter, or by 0.04 × 10²¹ V/m² where it is small."]}, "run_times": {"this_property": ["Our DFT code, r²SCAN single point with electric field gradients (11 atoms, 1,125 k-points): 9 s on 16 vCPUs (AMD EPYC).", "Our DFT code, r²SCAN single point with electric field gradients (11 atoms, 480 k-points): 60 s on 4 vCPUs (Intel Xeon).", "Our DFT code, r²SCAN single point (11 atoms, 480 k-points): 91 s on 4 vCPUs (Intel Xeon).", "Together these used 12 vCPU-minutes."]}}